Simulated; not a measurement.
{"formula": "MoFeB2", "space_group": "Amm2", "property": "Bader charges", "method": {"name": "r²SCAN, with Bader's analysis of the density", "program": "our DFT code", "known_error": "In our tests on over 100 crystals, our DFT code's and VASP's mean charges of an element differed by 0.01 e in the median, and by about 0.3 e at most, in perchlorates, where our DFT code's match a calculation with all the electrons."}, "notes": ["Sites are numbered by element in the order of the structure's list, and are given only where an element's atoms differ by 0.05 e or more.", "A Bader charge is not an oxidation state: in a salt it's usually smaller, and in an alloy it also counts how the atoms share the space.", "Our own script averages the atoms' charges, and gives any maximum of the density on a bond between two like atoms of a non-metal or metalloid to those atoms.", "Electrons between the atoms, as in an electride, count as an atom's unless the density has a maximum there.", "The remaining notes are on the crystal's structure and ground state.", "r²SCAN puts the magnetic metals Cr, Fe and Co too low in energy beside many of their compounds, so one that has been made can seem unstable, most of all where that element is among its competing phases.", "r²SCAN can give a metal moments that are too large, or that the real one lacks, and can choose the wrong order."], "values": {"mean_charges_e": {"Mo": 0.82, "Fe": 0.53, "B": -0.67}, "charges_of_unlike_sites_e": {"B1": -0.6, "B2": -0.74}, "mean_basin_volumes_Å3": {"Mo": 12.2, "Fe": 9.4, "B": 7.9}}, "structure": {"cell": {"a": 3.028, "b": 3.093, "c": 8.01}, "sites": [["Mo", "2a", 0, 0, 0], ["Fe", "2b", 0.5, 0, 0.2861], ["B", "2a", 0, 0, 0.7139], ["B", "2b", 0.5, 0, 0.5868]], "relaxed_in": "r²SCAN", "starting_structure": "a calculated one from the Alexandria database"}, "ground_state": {"method": "r²SCAN", "program": "our DFT code", "energy_above_hull_meV_per_atom": 50, "magnetic_order": "ferromagnetic"}, "run_times": {"this_property": ["Our DFT code, r²SCAN single point with Bader charges (4 atoms, 5,400 k-points, spin-polarised): 42 s on 16 vCPUs (AMD EPYC)."]}}